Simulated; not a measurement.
{"material": "monolayer SnS₂ on TaN(110)", "family": "contacts to monolayer semiconductors", "design": {"channel": "SnS2", "contact": "TaN", "face": "(110)"}, "system": "monolayer SnS₂ on TaN(110)", "channel": "SnS₂", "contact": "TaN", "contact_structure": "rock salt", "contact_face": "(110)", "method": "One unstrained sheet on a slab of the contact, relaxed in r²SCAN+rVV10 by our DFT code, with 0.1 eV of Gaussian smearing, from a structure that the learned potential PET-MAD had chosen and relaxed. The free sheet's HSE06 band edges, with spin–orbit shifts from r²SCAN in VASP, are placed by the electrostatic potential at the sheet's innermost atoms. The values are the cells' weighted mean.", "check_against_measurements": {"summary": "Against published spectra of 18 monolayers on clean conductors (such as those of Bruix et al.), hole barriers were 0.20 eV off (root mean square, and 0.64 at worst), and the change from one channel to another 0.13 eV off, while three monolayer transistors' electron barriers (Xing et al. and Liu et al.) were 0.16 to 0.63 eV under the calculated ones. The change from one contact to another is much less sure: in those spectra it was 0.23 eV off, no better than predicting no change (0.20), and in devices, mostly of thicker flakes that were calculated as one sheet, it was 0.34 eV off against 0.42, a gain that rests on one laboratory's series, with only 5 of 14 large calculated changes measured at half their size or more. One more measured contact gave no result, as its relaxation didn't settle. A later comparison, with one spectrum each of MoSSe, WSSe, PtTe₂, phosphorene, arsenene and PbI₂ (such as that of Sakano et al.), was worse: their hole barriers were 0.38 eV off (0.73 for phosphorene), and a change of channel 0.41 eV, against 0.73 for predicting none. Beyond those, only the dichalcogenides of Mo and W, PtSe₂, InSe and GaSe were compared. The other properties, the metallic compounds and most of the other contacts weren't.", "properties": {"electron barrier": {"bar": "missed, with an error of 0.23 eV in a change of contact in spectra, against 0.20 for predicting no change, though it met the bar in devices and, over all the spectra, for a change of channel", "least_change_taken_as_resolved": "0.45 eV"}, "hole barrier": {"bar": "missed, with an error of 0.23 eV in a change of contact in spectra, against 0.20 for predicting no change, though it met the bar in devices and, over all the spectra, for a change of channel", "least_change_taken_as_resolved": "0.45 eV"}}, "failed": {"a barrier's change between two contacts, against spectra": "an error in a change of 0.23 eV, against a bar of 0.40 and 0.20 for predicting no change, though it beat that against devices"}}, "limits": "This is an ideal, clean and static contact to an undoped sheet, unlike a metal that is evaporated straight onto one. The free sheet's edges are moved rigidly, which leaves out the contact's screening of the gap and the mixing of their states. Barriers read from transistors can be far lower. Only pure Fe, Co and Ni have spin, and no charge density wave is looked for. The sheet can shift one thin slab's work function by up to about 0.3 eV.", "notes": ["a spacing that is marked as unreliable counted the atoms within 0.9 Å of the sheet's lowest, and the one beside it is of its whole lowest plane"], "caution": "Some of these results are doubtful; see the notes after them.", "definitions": "The electron barrier is the sheet's conduction edge less the Fermi level, and the hole barrier the Fermi level less its valence edge. The spacing is between the two facing planes of atoms. The work of separation parts the two without letting either relax.", "free_sheet": {"structure": "1T", "lattice_A": [3.655, 3.655], "ionisation_energy_eV": 7.399, "electron_affinity_eV": 4.935}, "values": {"electron_barrier_eV": 0.026, "hole_barrier_eV": 2.437, "work_function_of_slab_underside_eV": 4.484, "vacuum_level_change_on_adding_sheet_eV": 0.525, "rigid_work_of_separation_J_per_m2": 6.885, "spacing_between_outer_planes_A": 2.265}, "cells": [{"contact_thickness": "6 planes", "contact_strains": [0.0205, -0.0279], "area_A2": 80.99, "weight": 0.5, "values": {"electron_barrier_eV": -0.228, "hole_barrier_eV": 2.691, "work_function_of_slab_underside_eV": 4.487, "vacuum_level_change_on_adding_sheet_eV": 0.273, "rigid_work_of_separation_J_per_m2": 6.94, "spacing_between_outer_planes_A": 2.271}, "largest_force_eV_per_A": 0.035, "structure_from_learned_potential": {"cell_A": [[-0.0, 6.331, 0.0], [-12.793, -3.165, 0.0], [0.0, 0.0, 29.743]], "symbols": ["Sn", "S", "S", "Sn", "S", "S", "Sn", "S", "S", "Sn", "S", "S", "Sn", "S", "S", "Sn", "S", "S", "Sn", "S", "S", "Ta", "Ta", "Ta", "Ta", "Ta", "Ta", "N", "N", "N", "N", "N", "N", "Ta", "Ta", "Ta", "Ta", "Ta", "Ta", "N", "N", "N", "N", "N", "N", "Ta", "Ta", "Ta", "Ta", "Ta", "Ta", "N", "N", "N", "N", "N", "N", "Ta", "Ta", "Ta", "Ta", "Ta", "Ta", "N", "N", "N", "N", "N", "N", "Ta", "Ta", "Ta", "Ta", "Ta", "Ta", "N", "N", "N", "N", "N", "N", "Ta", "Ta", "Ta", "Ta", "Ta", "Ta", "N", "N", "N", "N", "N", "N"], "positions_A": [[-12.282, 0.274, 20.994], [-12.409, 2.656, 20.622], [-10.661, -0.242, 19.153], [-9.048, 0.276, 21.002], [-8.922, 2.659, 20.631], [-8.427, 1.592, 16.729], [-10.663, 2.508, 18.46], [-10.669, 6.19, 22.743], [-8.648, 4.741, 16.689], [-5.477, 0.34, 19.162], [-5.054, 2.498, 20.493], [-4.208, 1.58, 16.706], [-6.975, 3.711, 19.257], [-6.945, 5.538, 21.256], [-4.328, 4.747, 16.708], [-1.563, 0.54, 19.253], [-1.59, 2.365, 21.249], [0.118, 1.576, 16.69], [-3.055, 3.508, 19.167], [-3.483, 5.664, 20.499], [-0.101, 4.758, 16.732], [-0.013, 0.004, 14.928], [-4.264, -0.002, 14.934], [-8.536, -0.009, 14.945], [-0.008, 3.156, 14.945], [-4.28, 3.164, 14.932], [-8.531, 3.17, 14.926], [-6.4, -0.0, 14.602], [-10.662, 0.013, 14.594], [-2.13, 3.165, 14.603], [-6.399, 3.163, 14.606], [-10.662, 3.147, 14.603], [-2.131, -0.003, 14.606], [-10.659, 1.582, 13.166], [-2.127, 4.743, 13.169], [-6.392, -1.583, 13.17], [-10.66, -1.589, 13.176], [-2.133, 1.582, 13.17], [-6.398, 1.578, 13.169], [-4.261, 4.746, 13.392], [-8.526, -1.577, 13.393], [-0.0, 1.588, 13.393], [-4.265, 1.58, 13.392], [-8.529, 1.575, 13.392], [0.002, 4.741, 13.393], [-8.529, 0.0, 11.865], [0.0, 3.166, 11.865], [-4.264, 3.166, 11.865], [-8.529, 3.166, 11.865], [0.0, 0.0, 11.865], [-4.264, 0.0, 11.865], [-2.132, 3.166, 11.535], [-6.397, 3.166, 11.535], [-10.661, 3.166, 11.535], [-2.132, 0.0, 11.535], [-6.397, 0.0, 11.535], [-10.661, 0.0, 11.535], [-6.397, -1.583, 10.06], [-10.661, -1.583, 10.06], [-2.132, 1.583, 10.06], [-6.397, 1.583, 10.06], [-10.661, 1.583, 10.06], [-2.132, 4.748, 10.06], [0.0, 1.583, 10.168], [-4.264, 1.583, 10.168], [-8.529, 1.583, 10.168], [0.0, 4.748, 10.168], [-4.264, 4.748, 10.168], [-8.529, -1.583, 10.168], [-4.264, 3.166, 8.414], [-8.529, 3.166, 8.414], [0.0, 0.0, 8.414], [-4.264, 0.0, 8.414], [-8.529, 0.0, 8.414], [0.0, 3.166, 8.414], [-10.661, 3.166, 8.592], [-2.132, 0.0, 8.592], [-6.397, 0.0, 8.592], [-10.661, 0.0, 8.592], [-2.132, 3.166, 8.592], [-6.397, 3.166, 8.592], [-2.132, 1.583, 7.179], [-6.397, 1.583, 7.179], [-10.661, 1.583, 7.179], [-2.132, 4.748, 7.179], [-6.397, -1.583, 7.179], [-10.661, -1.583, 7.179], [-8.529, 1.583, 7.0], [0.0, 4.748, 7.0], [-4.264, 4.748, 7.0], [-8.529, -1.583, 7.0], [0.0, 1.583, 7.0], [-4.264, 1.583, 7.0]]}, "structure_after_dft": {"cell_A": [[-0.0, 6.331, 0.0], [-12.793, -3.165, 0.0], [0.0, 0.0, 29.743]], "symbols": ["Sn", "S", "S", "Sn", "S", "S", "Sn", "S", "S", "Sn", "S", "S", "Sn", "S", "S", "Sn", "S", "S", "Sn", "S", "S", "Ta", "Ta", "Ta", "Ta", "Ta", "Ta", "N", "N", "N", "N", "N", "N", "Ta", "Ta", "Ta", "Ta", "Ta", "Ta", "N", "N", "N", "N", "N", "N", "Ta", "Ta", "Ta", "Ta", "Ta", "Ta", "N", "N", "N", "N", "N", "N", "Ta", "Ta", "Ta", "Ta", "Ta", "Ta", "N", "N", "N", "N", "N", "N", "Ta", "Ta", "Ta", "Ta", "Ta", "Ta", "N", "N", "N", "N", "N", "N", "Ta", "Ta", "Ta", "Ta", "Ta", "Ta", "N", "N", "N", "N", "N", "N"], "positions_A": [[-12.282, 0.28, 20.938], [-12.433, 2.649, 20.569], [-10.66, -0.262, 19.109], [-9.041, 0.282, 20.94], [-8.892, 2.652, 20.572], [-8.41, 1.588, 16.704], [-10.662, 2.462, 18.322], [-10.662, 6.227, 22.691], [-8.657, 4.75, 16.687], [-5.5, 0.335, 19.121], [-5.012, 2.483, 20.464], [-4.218, 1.584, 16.688], [-6.935, 3.657, 19.201], [-6.96, 5.514, 21.199], [-4.31, 4.75, 16.688], [-1.596, 0.489, 19.197], [-1.569, 2.346, 21.197], [0.13, 1.584, 16.688], [-3.032, 3.5, 19.122], [-3.519, 5.648, 20.463], [-0.118, 4.754, 16.704], [-0.007, 0.035, 14.898], [-4.252, 0.007, 14.903], [-8.528, -0.026, 14.914], [0.002, 3.14, 14.914], [-4.275, 3.172, 14.904], [-8.521, 3.2, 14.898], [-6.398, 0.001, 14.626], [-10.661, 0.018, 14.623], [-2.13, 3.167, 14.625], [-6.396, 3.165, 14.632], [-10.661, 3.145, 14.636], [-2.133, -0.001, 14.633], [-10.662, 1.586, 13.192], [-2.12, 4.748, 13.192], [-6.388, -1.582, 13.203], [-10.661, -1.588, 13.209], [-2.141, 1.584, 13.203], [-6.409, 1.582, 13.192], [-4.256, 4.749, 13.382], [-8.526, -1.574, 13.369], [-0.003, 1.592, 13.369], [-4.274, 1.585, 13.382], [-8.534, 1.58, 13.397], [0.004, 4.745, 13.398], [-8.529, 0.0, 11.896], [0.0, 3.166, 11.896], [-4.264, 3.166, 11.896], [-8.529, 3.166, 11.896], [0.0, 0.0, 11.896], [-4.264, 0.0, 11.896], [-2.132, 3.166, 11.526], [-6.397, 3.166, 11.526], [-10.661, 3.166, 11.526], [-2.132, 0.0, 11.526], [-6.397, 0.0, 11.526], [-10.661, 0.0, 11.526], [-6.397, -1.583, 10.01], [-10.661, -1.583, 10.01], [-2.132, 1.583, 10.01], [-6.397, 1.583, 10.01], [-10.661, 1.583, 10.01], [-2.132, 4.748, 10.01], [0.0, 1.583, 10.263], [-4.264, 1.583, 10.263], [-8.529, 1.583, 10.263], [0.0, 4.748, 10.263], [-4.264, 4.748, 10.263], [-8.529, -1.583, 10.263], [-4.264, 3.166, 8.56], [-8.529, 3.166, 8.56], [0.0, 0.0, 8.56], [-4.264, 0.0, 8.56], [-8.529, 0.0, 8.56], [0.0, 3.166, 8.56], [-10.661, 3.166, 8.476], [-2.132, 0.0, 8.476], [-6.397, 0.0, 8.476], [-10.661, 0.0, 8.476], [-2.132, 3.166, 8.476], [-6.397, 3.166, 8.476], [-2.132, 1.583, 7.178], [-6.397, 1.583, 7.178], [-10.661, 1.583, 7.178], [-2.132, 4.748, 7.178], [-6.397, -1.583, 7.178], [-10.661, -1.583, 7.178], [-8.529, 1.583, 7.054], [0.0, 4.748, 7.054], [-4.264, 4.748, 7.054], [-8.529, -1.583, 7.054], [0.0, 1.583, 7.054], [-4.264, 1.583, 7.054]]}}, {"contact_thickness": "7 planes", "contact_strains": [0.0205, -0.0279], "area_A2": 80.99, "weight": 0.5, "values": {"electron_barrier_eV": 0.28, "hole_barrier_eV": 2.183, "work_function_of_slab_underside_eV": 4.48, "vacuum_level_change_on_adding_sheet_eV": 0.777, "rigid_work_of_separation_J_per_m2": 6.83, "spacing_between_outer_planes_A": 2.257}, "largest_force_eV_per_A": 0.012, "structure_from_learned_potential": {"cell_A": [[-0.0, 6.331, 0.0], [-12.793, -3.165, 0.0], [0.0, 0.0, 31.261]], "symbols": ["Sn", "S", "S", "Sn", "S", "S", "Sn", "S", "S", "Sn", "S", "S", "Sn", "S", "S", "Sn", "S", "S", "Sn", "S", "S", "Ta", "Ta", "Ta", "Ta", "Ta", "Ta", "N", "N", "N", "N", "N", "N", "Ta", "Ta", "Ta", "Ta", "Ta", "Ta", "N", "N", "N", "N", "N", "N", "Ta", "Ta", "Ta", "Ta", "Ta", "Ta", "N", "N", "N", "N", "N", "N", "Ta", "Ta", "Ta", "Ta", "Ta", "Ta", "N", "N", "N", "N", "N", "N", "Ta", "Ta", "Ta", "Ta", "Ta", "Ta", "N", "N", "N", "N", "N", "N", "Ta", "Ta", "Ta", "Ta", "Ta", "Ta", "N", "N", "N", "N", "N", "N", "Ta", "Ta", "Ta", "Ta", "Ta", "Ta", "N", "N", "N", "N", "N", "N"], "positions_A": [[-22.966, 0.487, 20.766], [-22.981, 2.315, 22.767], [-21.232, 1.516, 18.302], [-19.268, -0.733, 19.915], [-19.278, 2.986, 24.261], [-17.13, 1.624, 18.275], [-20.884, 3.402, 22.507], [-21.013, 5.776, 22.116], [-19.25, 2.883, 20.68], [-15.602, 0.475, 20.799], [-15.549, 2.334, 22.764], [-12.821, 1.596, 18.255], [-17.647, 3.421, 22.532], [-17.534, 5.798, 22.198], [-16.988, 4.75, 18.265], [-11.673, 0.297, 20.72], [-12.092, 2.459, 22.039], [-8.63, 1.583, 18.258], [-14.078, 3.453, 20.68], [-13.67, 5.604, 22.037], [-12.731, 4.709, 18.264], [-0.005, -0.001, 16.363], [-4.223, -0.039, 16.398], [-8.506, -0.113, 16.581], [-0.009, 3.144, 16.598], [-4.268, 3.235, 16.58], [-8.587, 3.209, 16.423], [-6.448, 0.038, 16.275], [-10.678, 0.011, 16.226], [-2.124, 3.157, 16.229], [-6.352, 3.134, 16.247], [-10.655, 3.145, 16.331], [-2.136, 0.021, 16.343], [-10.664, 1.604, 14.876], [-2.134, 4.786, 14.906], [-6.391, -1.575, 14.921], [-10.646, -1.607, 14.906], [-2.118, 1.55, 14.877], [-6.388, 1.576, 14.861], [-4.264, 4.708, 14.757], [-8.518, -1.546, 14.754], [0.012, 1.633, 14.769], [-4.255, 1.612, 14.793], [-8.528, 1.555, 14.801], [-0.003, 4.691, 14.773], [-8.529, 0.0, 13.148], [0.0, 3.166, 13.148], [-4.264, 3.166, 13.148], [-8.529, 3.166, 13.148], [0.0, 0.0, 13.148], [-4.264, 0.0, 13.148], [-2.132, 3.166, 13.376], [-6.397, 3.166, 13.376], [-10.661, 3.166, 13.376], [-2.132, 0.0, 13.376], [-6.397, 0.0, 13.376], [-10.661, 0.0, 13.376], [-6.397, -1.583, 11.892], [-10.661, -1.583, 11.892], [-2.132, 1.583, 11.892], [-6.397, 1.583, 11.892], [-10.661, 1.583, 11.892], [-2.132, 4.748, 11.892], [0.0, 1.583, 11.527], [-4.264, 1.583, 11.527], [-8.529, 1.583, 11.527], [0.0, 4.748, 11.527], [-4.264, 4.748, 11.527], [-8.529, -1.583, 11.527], [-4.264, 3.166, 10.026], [-8.529, 3.166, 10.026], [0.0, 0.0, 10.026], [-4.264, 0.0, 10.026], [-8.529, 0.0, 10.026], [0.0, 3.166, 10.026], [-10.661, 3.166, 10.188], [-2.132, 0.0, 10.188], [-6.397, 0.0, 10.188], [-10.661, 0.0, 10.188], [-2.132, 3.166, 10.188], [-6.397, 3.166, 10.188], [-2.132, 1.583, 8.431], [-6.397, 1.583, 8.431], [-10.661, 1.583, 8.431], [-2.132, 4.748, 8.431], [-6.397, -1.583, 8.431], [-10.661, -1.583, 8.431], [-8.529, 1.583, 8.573], [0.0, 4.748, 8.573], [-4.264, 4.748, 8.573], [-8.529, -1.583, 8.573], [0.0, 1.583, 8.573], [-4.264, 1.583, 8.573], [0.0, 0.0, 7.17], [-4.264, 0.0, 7.17], [-8.529, 0.0, 7.17], [0.0, 3.166, 7.17], [-4.264, 3.166, 7.17], [-8.529, 3.166, 7.17], [-6.397, 0.0, 7.0], [-10.661, 0.0, 7.0], [-2.132, 3.166, 7.0], [-6.397, 3.166, 7.0], [-10.661, 3.166, 7.0], [-2.132, 0.0, 7.0]]}, "structure_after_dft": {"cell_A": [[-0.0, 6.331, 0.0], [-12.793, -3.165, 0.0], [0.0, 0.0, 31.261]], "symbols": ["Sn", "S", "S", "Sn", "S", "S", "Sn", "S", "S", "Sn", "S", "S", "Sn", "S", "S", "Sn", "S", "S", "Sn", "S", "S", "Ta", "Ta", "Ta", "Ta", "Ta", "Ta", "N", "N", "N", "N", "N", "N", "Ta", "Ta", "Ta", "Ta", "Ta", "Ta", "N", "N", "N", "N", "N", "N", "Ta", "Ta", "Ta", "Ta", "Ta", "Ta", "N", "N", "N", "N", "N", "N", "Ta", "Ta", "Ta", "Ta", "Ta", "Ta", "N", "N", "N", "N", "N", "N", "Ta", "Ta", "Ta", "Ta", "Ta", "Ta", "N", "N", "N", "N", "N", "N", "Ta", "Ta", "Ta", "Ta", "Ta", "Ta", "N", "N", "N", "N", "N", "N", "Ta", "Ta", "Ta", "Ta", "Ta", "Ta", "N", "N", "N", "N", "N", "N"], "positions_A": [[-23.074, 0.232, 20.682], [-22.992, 2.168, 22.629], [-21.232, 1.58, 18.53], [-19.315, -0.82, 19.861], [-19.366, 2.86, 24.235], [-17.201, 1.607, 18.236], [-20.91, 3.299, 22.427], [-21.114, 5.67, 22.122], [-19.183, 2.854, 20.674], [-15.713, 0.328, 20.887], [-15.58, 2.282, 22.755], [-12.724, 1.588, 18.242], [-17.672, 3.402, 22.591], [-17.522, 5.77, 22.459], [-17.04, 4.764, 18.26], [-11.775, 0.202, 20.765], [-12.198, 2.356, 22.108], [-8.608, 1.584, 18.325], [-14.135, 3.365, 20.701], [-13.733, 5.503, 22.095], [-12.658, 4.728, 18.24], [-0.149, 0.007, 16.355], [-4.109, -0.006, 16.376], [-8.53, -0.211, 16.652], [-0.042, 3.162, 16.576], [-4.224, 3.232, 16.544], [-8.522, 3.376, 16.638], [-6.479, 0.052, 16.184], [-10.647, 0.052, 16.178], [-2.125, 3.15, 16.216], [-6.415, 3.101, 16.192], [-10.583, 3.116, 16.178], [-2.128, 0.006, 16.548], [-10.632, 1.589, 14.822], [-2.163, 4.821, 14.986], [-6.459, -1.576, 15.001], [-10.587, -1.59, 14.995], [-2.105, 1.5, 14.969], [-6.426, 1.573, 14.821], [-4.327, 4.73, 14.78], [-8.525, -1.578, 14.733], [0.061, 1.613, 14.785], [-4.282, 1.602, 14.792], [-8.529, 1.583, 14.804], [0.015, 4.723, 14.787], [-8.529, 0.0, 13.148], [0.0, 3.166, 13.148], [-4.264, 3.166, 13.148], [-8.529, 3.166, 13.148], [0.0, 0.0, 13.148], [-4.264, 0.0, 13.148], [-2.132, 3.166, 13.356], [-6.397, 3.166, 13.356], [-10.661, 3.166, 13.356], [-2.132, 0.0, 13.356], [-6.397, 0.0, 13.356], [-10.661, 0.0, 13.356], [-6.397, -1.583, 11.85], [-10.661, -1.583, 11.85], [-2.132, 1.583, 11.85], [-6.397, 1.583, 11.85], [-10.661, 1.583, 11.85], [-2.132, 4.748, 11.85], [0.0, 1.583, 11.504], [-4.264, 1.583, 11.504], [-8.529, 1.583, 11.504], [0.0, 4.748, 11.504], [-4.264, 4.748, 11.504], [-8.529, -1.583, 11.504], [-4.264, 3.166, 9.98], [-8.529, 3.166, 9.98], [0.0, 0.0, 9.98], [-4.264, 0.0, 9.98], [-8.529, 0.0, 9.98], [0.0, 3.166, 9.98], [-10.661, 3.166, 10.227], [-2.132, 0.0, 10.227], [-6.397, 0.0, 10.227], [-10.661, 0.0, 10.227], [-2.132, 3.166, 10.227], [-6.397, 3.166, 10.227], [-2.132, 1.583, 8.53], [-6.397, 1.583, 8.53], [-10.661, 1.583, 8.53], [-2.132, 4.748, 8.53], [-6.397, -1.583, 8.53], [-10.661, -1.583, 8.53], [-8.529, 1.583, 8.464], [0.0, 4.748, 8.464], [-4.264, 4.748, 8.464], [-8.529, -1.583, 8.464], [0.0, 1.583, 8.464], [-4.264, 1.583, 8.464], [0.0, 0.0, 7.149], [-4.264, 0.0, 7.149], [-8.529, 0.0, 7.149], [0.0, 3.166, 7.149], [-4.264, 3.166, 7.149], [-8.529, 3.166, 7.149], [-6.397, 0.0, 7.029], [-10.661, 0.0, 7.029], [-2.132, 3.166, 7.029], [-6.397, 3.166, 7.029], [-10.661, 3.166, 7.029], [-2.132, 0.0, 7.029]]}}], "notes_on_the_results": {"notes": ["in the first cell, the atoms of the sheet's lowest plane differ in height by 2.4 Å, so the barriers are means over unlike places", "in the second cell, the atoms of the sheet's lowest plane differ in height by 2.4 Å, so the barriers are means over unlike places", "in the slab's own method the sheet's conduction edge lies at −0.20 eV from the Fermi level, so with 0.1 eV of smearing electrons enter that band and hold the Fermi level there; the electron barrier uses HSE06's edge with its spin–orbit shift, which lies at +0.23 eV from that one", "a bond in the sheet has changed by over 10%, so the barriers only say where the free sheet's edges would lie"]}, "run_times": ["starting structure from the learned potential PET-MAD, 2 runs (93 to 105 atoms): 114 to 120 s each on 16 vCPUs (AMD EPYC).", "r²SCAN+rVV10 relaxation in our DFT code (93 atoms): 448 s on 16 vCPUs (AMD EPYC).", "r²SCAN+rVV10 single point in our DFT code, 2 runs (93 to 105 atoms): 70 to 197 s each on 60 vCPUs (AMD EPYC).", "r²SCAN+rVV10 single points on the whole and its two parts in our DFT code (93 atoms): 443 s on 16 vCPUs (AMD EPYC).", "r²SCAN+rVV10 relaxation in our DFT code (105 atoms): 757 s on 60 vCPUs (AMD EPYC).", "r²SCAN+rVV10 single points on the whole and its two parts in our DFT code (105 atoms): 235 s on 60 vCPUs (AMD EPYC)."]}